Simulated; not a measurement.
{"formula": "Ti3Fe2", "space_group": "P4/mmm", "property": "orbital make-up of the electronic states", "method": {"name": "r²SCAN, with Löwdin's projections of the states", "program": "our DFT code", "known_error": "In our tests on 61 crystals, our DFT code and VASP agreed within 0.05 eV on a centre and 1 point on a share nine times in ten, but another choice of orbitals often changes a share by 10 to 60% of itself, and typically moves a centre by 0.1 eV, or by 0.3 for an early metal's d and 0.7 for a metal's p."}, "notes": ["Our DFT code projects the states on free atoms' orbitals, made orthogonal by Löwdin's method, and our own script averages over energy, so counts and shares are approximate.", "A shell's centre is the mean energy of the middle 80% of its filled states, over all its element's atoms, and its marks are the means around their 10% and 90% points. Its count includes its share of the bonds, so a formally empty shell has one too.", "Energies are from the Fermi level, and states are counted down to −12 eV, or −17 for Ti 3d. A shell may have gaps between its marks, so its centre is a mean and needn't be a level. Weight in a distant band can pull a mark far out, and the centre too.", "Densities of states are of both spins, and are converged to about 5%, except beside narrow peaks and in dips. Those at the Fermi level are averaged over about 0.1 eV, so beside a steep edge they take in its tail.", "The rest of the states lies in shells that aren't named, such as most elements' outer s, or in no orbital, as between the atoms. Most metals' empty p shells aren't projected on, so their neighbours' counts and shares take in part of that weight.", "The remaining notes are on the crystal's structure and ground state.", "r²SCAN puts the magnetic metals Cr, Fe and Co too low in energy beside many of their compounds, so one that has been made can seem unstable, most of all where that element is among its competing phases."], "values": {"filled_shells": {"Ti 3d": {"electrons_per_atom": 2.9, "centre_eV": -1.92, "lower_mark_eV": -3.6, "upper_mark_eV": -0.4}, "Fe 3d": {"electrons_per_atom": 7.0, "centre_eV": -1.97, "lower_mark_eV": -3.2, "upper_mark_eV": -1.0}}, "states_at_the_fermi_level_per_eV_per_atom": 0.51, "mean_states_per_eV_per_atom_in_ranges_from_the_fermi_level": {"−1.5 to 0 eV": 1.16, "−0.3 to 0 eV": 0.59, "0 to 0.3 eV": 0.42, "0 to 1.5 eV": 1.24}, "shares_at_the_fermi_level_percent": {"Ti 3d": 69, "Fe 3d": 15, "the rest": 16}, "states_at_the_fermi_level_per_eV_per_atom_of_its_element": {"Ti 3d": 0.59, "Fe 3d": 0.19}}, "structure": {"cell": {"a": 2.947, "c": 15.582}, "sites": [["Ti", "1a", 0, 0, 0], ["Ti", "1d", 0.5, 0.5, 0.5], ["Ti", "2g", 0, 0, 0.1885], ["Ti", "2g", 0, 0, 0.3766], ["Fe", "2h", 0.5, 0.5, 0.0941], ["Fe", "2h", 0.5, 0.5, 0.2825]], "relaxed_in": "r²SCAN", "starting_structure": "a calculated one from the Alexandria database"}, "ground_state": {"method": "r²SCAN", "program": "our DFT code", "energy_above_hull_meV_per_atom": 26, "magnetic_order": "none"}, "notes_on_the_results": {"notes": ["Within 1.5 eV of the Fermi level the density of states, per eV and atom and averaged over about 0.1 eV, is highest (2.39) at −1.40 eV. It stays above half of that from −2.43 to −0.88 eV, which reaches beyond those 1.5 eV. Within 1.5 eV of the Fermi level it is lowest (0.36) at +0.15 eV."]}, "run_times": {"this_property": ["Our DFT code, r²SCAN single point with density of states (10 atoms, 432 k-points, 2,420-point k-mesh for the density of states): 21 s on 16 vCPUs (AMD EPYC)."]}}